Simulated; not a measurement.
{"formula": "CoBO3", "space_group": "R-3c", "property": "point defect", "of": {"defect": "Co vacancy"}, "method": {"name": "r²SCAN supercell at one k-point, searched from several starting structures in PBEsol, corrected for its size, and set against HSE06's band edges", "program": "VASP 6.6.1, with our DFT code for the band edges and the permittivity, and pydefect 0.10.1 for the correction"}, "notes": ["At a charge of −1 or above, the vacancy's holes can bond the anions around it in many ways. So further starting structures brought those anions together, or moved one towards the empty site. The most promising new structures, if any, were also relaxed in r²SCAN, and count where it finds them clearly lower. A still lower one isn't ruled out. This method has missed carriers that trap themselves on low-spin Co in its oxides, so it may miss one on Co here, and a level near a band edge may in truth be deeper.", "The remaining notes are on the crystal's structure and ground state.", "The gap in r²SCAN is typically 20 to 30% too narrow, by our tests."], "caution": "Some of these results are doubtful; see the notes after them.", "values": {"host_band_gap_eV": 3.27, "stable_charges": null, "transition_levels": [{"charges": "0/-1", "above_valence_band_eV": null, "below_conduction_band_eV": null}, {"charges": "-1/-2", "above_valence_band_eV": null, "below_conduction_band_eV": null}, {"charges": "-2/-3", "above_valence_band_eV": null, "below_conduction_band_eV": null}], "formation_energy_with_fermi_level_at_valence_band_top_eV": {"0": null, "-1": null, "-2": null, "-3": 10.94}, "formation_energy_with_fermi_level_in_mid_gap_eV": null, "growth_for_these_energies": {"chemical_potentials_from_elements_at_0_K_eV": {"Co": -2.14}, "in_equilibrium_with": ["the phases into which the crystal would decompose, in its place", "solid Co₂O₃ (structure by analogy)", "solid Co₃O₄ from the Materials Project"]}, "unpaired_electrons": {"0": 3, "-1": 2, "-2": 1, "-3": 0}}, "structure": {"cell": {"a": 4.448, "c": 13.652}, "sites": [["Co", "6b", 0, 0, 0], ["B", "6a", 0, 0, 0.25], ["O", "18e", 0.3086, 0, 0.25]], "relaxed_in": "r²SCAN", "starting_structure": "a calculated one from the Open Quantum Materials Database"}, "ground_state": {"method": "r²SCAN", "program": "our DFT code", "energy_above_hull_meV_per_atom": 42, "magnetic_order": "none"}, "notes_on_the_results": {"notes": ["Charges from +3 to −3 were calculated, in a supercell of 110 atoms whose images lie 9.5 Å apart. There, at one mean-value k-point, away from Γ, VASP relaxed 43 defect structures with PBEsol, and then, with r²SCAN, the best at each charge that the defect held. A relaxation stops, often at its first step in the second functional, once it is predicted to gain under 4 meV more in the first or 8 meV in the second, and that gain is counted. One that runs out of steps may have up to 50 meV left. The size correction (after Kumagai and Oba) uses a static permittivity of 8.8.", "Aligned by the mean electrostatic potential, HSE06's valence-band top lies 1.38 eV below r²SCAN's, and its conduction-band bottom 0.75 eV above r²SCAN's, whose gap is 1.14 eV with the supercell's settings. Unless it is said below, a deep level stays put while those edges move, so its depth changes by that edge's shift.", "It isn't clear whether one of its orbitals shifts with a band edge from r²SCAN to HSE06, which leaves its donor level (between 1.94 and 2.89 eV below the conduction-band bottom) unsettled.", "At a charge of −3, its 6 nearest O (at first 1.92 Å away) move about 0.1 Å outwards. At a charge of −2, with one unpaired electron and 50% of the atoms' spin on four Co and two O, its 6 nearest O (at first 1.92 Å away) move about 0.1 Å outwards. At a charge of −1, with two unpaired electrons, its 6 nearest O (at first 1.92 Å away) move about 0.1 Å outwards. At a charge of 0, with three unpaired electrons, its 6 nearest O (at first 1.92 Å away) move about 0.1 Å outwards. At a charge of +1, with four unpaired electrons, its 6 nearest O (at first 1.92 Å away) move about 0.1 Å outwards.", "By these energies the crystal can't form from O₂ at 1000 K and 1 bar (−1.10 eV for O), so, of the growths that its competing phases allow, the one that needs the least of that gas is taken, whether or not it is the best. These energies put the crystal 42 meV per atom above its competing phases of other formulas, so it is taken as level with them, which narrows the chemical potentials' range or fixes them.", "The following capture's numbers are only for information, and aren't settled, since the energy of one of its two charges isn't. At a charge of −1 the defect can capture a hole from the valence-band top, which frees 1.71 eV. The atoms then move, by 0.2 amu^½ Å in mass-weighted distance, and give 0.08 eV to phonons, so the emission peaks at 1.63 eV. Of that relaxation, 0.05 eV is the correction for the cell's size, mostly for the ions' polarisation beyond it. The motion and its forces are only those within the cell. They relax too little within the cell for the phonons' energy to be told from noise, but by a classical estimate the band is 0.15 eV wide at half its height at 300 K. As it came, that energy is 97 meV, for a Huang–Rhys factor of 0.8, which is only for information. The two states' parabolas cross 8.7 eV up, which is the classical barrier to capture without light. Any error in HSE06's gap passes into these energies. With so little relaxation the barrier can't be told from noise either. In our tests in GaN, this method's emission peaks were 0.15 to 0.9 eV too low.", "This method gives each carrier all of its band edge's move from r²SCAN to HSE06, or none of it, though a carrier may really take a part. Carriers that several atoms near the defect share are given none, which may leave the calculated state too low at a charge of +2, +1, 0, −1 and −2. Carriers in a wide orbital are given all of it, which raises the calculated state by 1.4 eV at a charge of +2, and may be too much. So the energy at a charge of +2, +1, 0, −1 or −2 turns on that, and isn't settled. That leaves the list of stable charges, the formation energy in mid-gap and the levels (+1/0), (0/−1), (−1/−2) and (−2/−3) unsettled.", "The energy at a charge of +1 turns on whether one of its orbitals shifts with a band edge from r²SCAN to HSE06, so neither that nor its levels are settled. Whether a charge more positive than 0 is stable isn't known, since that turns on an energy that this method can't give.", "These numbers aren't settled, and are only for information. The charges that came out stable are +1, 0, −1, −2 and −3. With the Fermi level at the valence-band top, the formation energy came out at 3.79 eV at a charge of +2, 3.21 eV at +1, 4.54 eV at 0, 6.24 eV at −1 and 8.37 eV at −2. Counted from the valence-band top, the runs put the level (+1/0) at 1.33 eV, the level (0/−1) at 1.71 eV, the level (−1/−2) at 2.13 eV and the level (−2/−3) at 2.57 eV. In mid-gap the formation energy came out at 4.54 eV.", "The size correction reaches 2.7 eV, so the energy at a charge of −3 is less sure. Each charge's spin was chosen at a k-point that splits degenerate levels, and in PBEsol unless another came close there, so a higher one may be the true one. The host's Co may turn high-spin beside a defect, which wasn't sought, so lower states may have been missed. HSE06 may make the gap of a non-magnetic compound of Co far too wide, as it does pyrite's by over 1 eV, so levels may lie nearer one edge or both than is given. The edges' error also passes into the formation energies of charged states, and of those with a shallow or localised carrier."], "on_the_method": {"known_error": "This sort of defect wasn't checked systematically, but donors' levels deeper than 0.1 eV were 0.4 eV from measured ones on average, and anion vacancies' 0.6 eV; formation energies were 0.5 eV off for Schottky and Frenkel pairs, nearly all in halides, and a like calculation of neutral oxygen vacancies was 0.8 eV off."}}, "run_times": {"this_property": ["Our DFT code, r²SCAN single point (10 atoms, 100 k-points): 5 s on 4 vCPUs (Intel Xeon).", "Our DFT code, HSE06 single point with band energies (10 atoms, 200 k-points, bands at 2 k-points): 50 s on 16 vCPUs (Intel Xeon).", "Our DFT code, r²SCAN single point with band energies (10 atoms, 245 k-points, bands at 4 k-points): 5 s on 4 vCPUs (Intel Xeon).", "Our DFT code, r²SCAN DFPT Γ-point phonons, permittivity and Born charges with their ground state (10 atoms, 320 k-points, further k-points of its own for the field's response): 26 s on 16 vCPUs (Intel Xeon).", "pydefect, finite-size charge corrections, 46 runs: 1 to 4 s each on 4 vCPUs, summing to 1.7 min.", "Its runs, timed or not, include those on the perfect crystal, and any on an element, but not those behind its hull of competing phases."]}}